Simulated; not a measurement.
{"formula": "LiP", "space_group": "P2_1/c", "property": "large polarons", "method": {"name": "r²SCAN, by Fröhlich's model and Feynman's solution of it, from the band masses, the Born charges and the vibrations at Γ", "program": "dft", "known_error": "In our tests on six simple semiconductors and halides, the electrons' coupling lay within 20% of the value that follows from measurements in five (listed by Devreese, arXiv:cond-mat/0004497) and was half of it in CuCl (whose measured phonon we took from memory), and holes, edges of d or f bands and compounds of Pb, Bi or Po weren't tested."}, "notes": ["Masses are in electron masses, at the polar phonons' energy from each band edge, and α is the Fröhlich coupling. The model leaves out short-range forces, which can trap a carrier whatever its α.", "Here k is in the reciprocal vectors of the cell that is given.", "The remaining notes are on the crystal's structure and ground state.", "The gap in r²SCAN is typically 20 to 30% too narrow, by our tests."], "caution": "Some of these results are doubtful; see the notes after them.", "values": {"electron_frohlich_coupling": 0.666, "electron_polaron_binding_meV": 27, "electron_polaron_mass_m_e": 0.56, "hole_frohlich_coupling": 0.763, "hole_polaron_binding_meV": 30, "hole_polaron_mass_m_e": 0.68, "mean_longitudinal_polar_phonon_meV": 40}, "structure": {"cell": {"a": 5.602, "b": 4.948, "c": 10.236, "beta": 117.98}, "sites": [["Li", "4e", 0.2159, 0.1132, 0.329], ["Li", "4e", 0.2266, 0.6587, 0.5308], ["P", "4e", 0.3059, 0.157, 0.6127], ["P", "4e", 0.3167, 0.6057, 0.2923]], "relaxed_in": "r²SCAN", "starting_structure": "a measured one from the Crystallography Open Database"}, "ground_state": {"method": "r²SCAN", "program": "dft", "energy_above_hull_meV_per_atom": 0, "magnetic_order": "none"}, "notes_on_the_results": {"notes": ["ε∞ is 9.17 and ε₀ is 16.3, and 1/ε∞ − 1/ε₀, as a mean over directions, is 0.0478. The longitudinal polar modes that screen most lie between 29 and 49 meV.", "Electrons, at Γ: the conductivity mass is 0.49, and α uses ⟨√m⟩² = 0.54. Summed over the polar modes, α is 0.67, and with a mean phonon of 39 meV the length √(ħ/2mω) is 13.4 Å. The polaron is bound by 26.5 meV, and its mass is 0.56. With the band's anisotropy, the coupling is taken to add to the polaron's mass as α = 0.74 would in a round band. By direction and band, the masses run from about 0.33 to 1.5 or more, so one mass stands for them only roughly. Another valley at the zone-boundary point k = (0.5, 0, 0), 0.15 eV further from the gap, is left out.", "Holes, at a point near k = (0.45, 0.38, 0.03): the conductivity mass is 0.58, and α uses ⟨√m⟩² = 0.70. Summed over the polar modes, α is 0.76, and with a mean phonon of 39 meV the length √(ħ/2mω) is 11.8 Å. The polaron is bound by 30.2 meV, and its mass is 0.68. With the band's anisotropy, the coupling is taken to add to the polaron's mass as α = 0.96 would in a round band. By direction and band, the masses run from about 0.36 to 3.7 or more, so one mass stands for them only roughly.", "With so narrow a calculated gap, ε∞ and a light band's mass can be far off, and the polarons' values with them."]}, "run_times": {"this_property": ["r²SCAN DFPT Γ-point phonons, permittivity and Born charges with their ground state (16 atoms, 100 k-points, further k-points of its own for the field's response): 36 s on 16 vCPUs (AMD EPYC).", "r²SCAN single point with band energies, 2 runs (16 atoms, 36 k-points): 6 s (bands at 105 k-points) and 11 s (bands at 393 k-points) on 16 vCPUs (AMD EPYC).", "r²SCAN single point with band energies, 5 runs (16 atoms, 36 k-points): from 6 s (bands at 1 k-point) to 8 s (bands at 15 k-points) on 4 vCPUs (AMD EPYC), summing to 35 s.", "Together these used 16 vCPU-minutes."]}}